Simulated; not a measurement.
{"formula": "TiNb2Sn", "space_group": "P4_2/mmc", "property": "optical response and colour of a metal", "method": {"name": "r²SCAN", "program": "dft", "known_error": "In our tests on 21 metals, its reflectance near 633 nm missed the measured one by 4 percentage points in the median, but by 19 to 28 in copper, TiN and AuAl₂, and in an earlier test by 38 in VN."}, "notes": ["The spectrum is that of independent particles, without local fields or spin–orbit coupling. The free electrons' damping isn't calculated, but taken as 0.1 eV. The transitions between bands are smeared by 0.1 eV, and their lifetimes, which would smooth peaks and dips, are left out.", "A reflectance is a flat surface's at normal incidence, and the colour is that of its mirror reflection in daylight. They and ε are means over polarisations. The film is free-standing and has that mean ε, and the sunlight is AM1.5G. The sphere is far smaller than the wavelength, and a value for a range is a mean over photon energy.", "These are the figures of the magnetic order that is given, and can change much with that order. The plasma energy and colour can be far off if the moments are false.", "The lowest plasmon is taken as the first energy at which ε₁ rises through zero with an ε₂ under 2, or under 5 if that zero is sharp. The strongest peak of energy loss can lie far higher. Over 8 eV ε₁ often grazes zero, so the plasmon can be many eV wide, and another zero could have counted. Its energy hasn't been tested against measurement.", "The remaining notes are on the crystal's structure and ground state.", "r²SCAN can give a metal moments that are too large, or that the real one lacks, and can choose the wrong order."], "structure": {"cell": {"a": 5.265, "c": 5.332}, "sites": [["Ti", "2e", 0, 0, 0.25], ["Nb", "4k", 0.2496, 0.5, 0.5], ["Sn", "2c", 0, 0.5, 0]], "relaxed_in": "r²SCAN", "starting_structure": "a calculated one from the Open Quantum Materials Database"}, "values": {"unscreened_plasma_energy_of_free_electrons_eV": 3.51, "least_unscreened_plasma_energy_over_polarisations_eV": 3.46, "polarisation_of_plasmon_and_onset": "none, as they are those of the mean ε", "lowest_plasmon_eV": 18.45, "interband_onset_eV": null, "reflectance_percent": {"450 nm": 52, "550 nm": 54, "633 nm": 58, "650 nm": 58}, "permittivity_at_633_nm": {"ε1": -2.3, "ε2": 24}, "interband_ε2": {"0.5 eV": 82, "0.75 eV": 50, "1 eV": 38, "1.25 eV": 32, "1.5 eV": 29, "2 eV": 23, "3 eV": 18, "5 eV": 8.5}, "plasmonic_quality_−ε1/ε2_at_633_nm": 0.1, "colour_CIELAB": {"L*": 79, "a*": 2, "b*": 2, "C*": 3}, "sunlight_absorbed_by_an_opaque_piece_percent": 40, "daylight_through_a_10_nm_film_percent": 21, "width_of_hyperbolic_range_eV": 0.0, "absorption_of_a_small_sphere_in_water_um2_per_um3": {"400 to 700 nm": 13, "700 to 1350 nm": 4.7}, "mean_interband_ε2_from_800_to_2500_nm": 43}, "ground_state": {"method": "r²SCAN", "program": "dft", "energy_above_hull_meV_per_atom": 44, "magnetic_order": "ferromagnetic"}, "notes_on_the_results": {"notes": ["The free electrons' plasma energy is 3.51 eV (3.5 across c and 3.6 along c). The mean ε₁ first rises through zero at 1.39 eV, but with an ε₂ of 31 that is too damped to count as a plasmon. The lowest zero that is sharp, or has little loss, is the plasmon at 18.45 eV.", "The mean ε₂ of the transitions between bands is already over 1 at 0.3 eV, the lowest energy that is looked at, so no onset is given. A clear window, in which it stays under 1 just above the plasmon, is looked for only where the plasmon lies under 5 eV.", "At 633 nm, by axis, ε is −5.1 + 27i across c and 3.2 + 18i along c. Depending on the polarisation, it reflects 62% across c and 49% along c, a contrast of 13 points.", "The absorption of a small sphere of it in water has no strong, clear peak between 0.5 and 5 eV, but rises to 59 μm² per μm³ by 5 eV. The sphere's plasmon needs ε₁ near −3.5 and a small ε₂.", "From 1.70 eV to 3.30 eV, ε₁ is negative for one polarisation and positive for another, and that is the widest of several such stretches. But to count as hyperbolic it has to be larger in size than ε₂ in both, and no such range is 0.05 eV wide. Within that stretch it comes nearest at 2.01 eV, where ε is −4.8 + 25i across c and 3.4 + 18i along c.", "The remaining notes are on the crystal's structure and ground state.", "Another structure of this formula, one from OQMD in space group Ama2, lies 6 meV per atom below the crystal."]}, "run_times": {"this_property": ["r²SCAN single point with independent-particle optics (8 atoms, 768 k-points, 384-point k-mesh for the optics, 128 bands, k·p interpolation between the k-points, spin-polarised): 2.4 min on 4 vCPUs (AMD EPYC)."]}}